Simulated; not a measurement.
{"formula": "LaMgAg2", "space_group": "P6_3/mmc", "property": "Bader charges", "method": {"name": "r²SCAN, with Bader's analysis of the density", "program": "our DFT code", "known_error": "In our tests on over 100 crystals, our DFT code's and VASP's mean charges of an element differed by 0.01 e in the median, and by about 0.3 e at most, in perchlorates, where our DFT code's match a calculation with all the electrons."}, "notes": ["A Bader charge is not an oxidation state: in a salt it's usually smaller, and in an alloy it also counts how the atoms share the space.", "Our own script averages the atoms' charges, and gives any maximum of the density on a bond between two like atoms of a non-metal or metalloid to those atoms.", "Electrons between the atoms, as in an electride, count as an atom's unless the density has a maximum there."], "caution": "The crystal's structure or ground state is in some doubt; see the notes after the results.", "values": {"mean_charges_e": {"La": 1.41, "Mg": 1.32, "Ag": -1.37}, "mean_basin_volumes_Å3": {"La": 24.7, "Mg": 9.9, "Ag": 30.9}}, "structure": {"cell": {"a": 4.857, "c": 9.437}, "sites": [["La", "2c", "1/3", "2/3", 0.25], ["Mg", "2a", 0, 0, 0], ["Ag", "4f", "1/3", "2/3", 0.5802]], "relaxed_in": "r²SCAN", "starting_structure": "a calculated one from the Open Quantum Materials Database"}, "ground_state": {"method": "r²SCAN", "program": "our DFT code", "energy_above_hull_meV_per_atom": 0, "magnetic_order": "none"}, "notes_on_the_results": {"notes": ["The remaining notes are on the crystal's structure and ground state.", "Learned potentials relaxed some other structures of this formula and put them higher, and DFT didn't calculate them, so one may still be lower.", "No moments are counted, by the atomic spheres and the net moment, but the run that gives the ground state's energy is spin-polarised, which the real crystal may not be. Its spin density's absolute value adds up to 0.08 μB per atom. Other results here may be for a state without spin."]}, "run_times": {"this_property": ["Our DFT code, r²SCAN single point with Bader charges (8 atoms, 600 k-points, spin-polarised): 80 s on 4 vCPUs (AMD EPYC)."]}}